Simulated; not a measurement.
{"formula": "Mg2Ga2Se5", "space_group": "P-3m1", "property": "relaxed structure and formation energy", "method": {"name": "r²SCAN+rVV10", "program": "dft", "known_error": "On layered crystals in our tests, it missed measured formation enthalpies by 0.08 eV per atom and volumes by 1.9% on average. Its competing phases and elements may have used any of our builds. Put on one zero, their energies agreed within 0.13 meV per atom in nine of ten, but about one magnetic run in fifty ended in another state."}, "notes": ["The hull is built from a list of measured and predicted phases of these elements, in the same method. Most of those were relaxed by a learned potential and then loosely by DFT, which in a few left the potential's cell as it was.", "A label such as Se1 counts that element's sites, in the structure's order.", "The formation energy is relative to hcp Mg, α-Ga and trigonal Se.", "Our list of phases has no other structure of this formula, so none was compared."], "caution": "Some of these results are doubtful; see the notes after them.", "structure": {"cell": {"a": 3.881, "c": 16.001}, "sites": [["Mg", "2d", "1/3", "2/3", 0.0995], ["Ga", "2d", "1/3", "2/3", 0.6696], ["Se", "1a", 0, 0, 0], ["Se", "2d", "1/3", "2/3", 0.3978], ["Se", "2d", "1/3", "2/3", 0.8137]], "relaxed_in": "r²SCAN+rVV10", "before_relaxation": {"source": "a calculated one, made by putting other elements into a structure from the Materials Project or the Crystallography Open Database and relaxing it with the learned potential PET-OMat", "space_group": "P-3m1", "cell": {"a": 3.944, "c": 16.821}, "sites": [["Mg", "2d", "1/3", "2/3", 0.0952], ["Ga", "2d", "1/3", "2/3", 0.6837], ["Se", "1a", 0, 0, 0], ["Se", "2d", "1/3", "2/3", 0.382], ["Se", "2d", "1/3", "2/3", 0.8231]]}}, "values": {"formation_energy_eV_per_atom": -1.039, "energy_above_hull_meV_per_atom": 8, "cohesive_energy_eV_per_atom": 3.62, "band_gap_eV": 0.94, "gap_is_direct": true, "least_direct_gap_eV": 0.94, "density_g_per_cm3": 4.64, "volume_Å3_per_atom": 23.19, "magnetic_order": "none", "dimensions_of_bonding": 2, "is_polar": false, "nearest_neighbours_Å": {"Ga–Se": 2.31, "Mg–Se": 2.64}, "neighbours": {"Mg": "6 Se (3 at 2.64 and 3 at 2.75 Å) [MgSe₆ octahedron, angles 88 to 95°]", "Ga": "4 Se (1 at 2.31 and 3 at 2.49 Å) [GaSe₄ tetrahedron, angles 103 to 116°]", "Se1": "6 Mg at 2.75 Å", "Se2": "3 Ga at 2.49 Å", "Se3": "1 Ga at 2.31 Å and 3 Mg at 2.64 Å"}, "shortest_distances_of_other_pairs_Å": {"Mg–Mg": 3.88, "Ga–Ga": 3.88}, "lowest_mixture_of_other_formulas": [{"formula": "MgGa2Se4", "space_group": "I-4", "share_of_atoms": 0.778, "formation_energy_eV_per_atom": -0.925, "structure_is_by_analogy": true}, {"formula": "MgSe", "space_group": "Fm-3m", "share_of_atoms": 0.222, "formation_energy_eV_per_atom": -1.473, "structure_is_from": "the Materials Project"}], "energy_above_that_mixture_meV_per_atom": 8}, "notes_on_the_results": {"notes": ["DFT reaches this structure both by itself and after a learned potential has taken the relaxation's first steps. No distortion of lower symmetry was looked for, except any that an order of spins or orbitals brings, so the crystal may be unstable against one.", "Through its 6 Se, Mg shares edges with 9 Mg, and corners with 3 Mg (Mg–Se–Mg 180°) and 3 Ga. Through its 4 Se, Ga shares corners with 3 Mg and 6 Ga (Ga–Se–Ga 103°).", "The strongest bonds, judged by their lengths, form layers, and the shortest contact between those is Se–Se at 3.96 Å.", "No moments survive from a start with parallel spins.", "The band gap is direct, at Γ.", "At its size, the gap in r²SCAN+rVV10 is typically 20 to 40% too narrow, by our tests, and can be under half the real one."]}, "run_times": {"relaxation_and_ground_state": ["r²SCAN+rVV10 single point, 2 runs (9 atoms, 72 k-points, spin-polarised): 9 to 13 s each on 4 vCPUs (Intel Xeon).", "r²SCAN+rVV10 relaxation, 3 runs (9 atoms): from 10 s (225 k-points, 2 steps) to 18 s (144 k-points, 7 steps) on 4 vCPUs (Intel Xeon), summing to 43 s.", "r²SCAN+rVV10 single point with band energies, 2 runs (9 atoms, 144 k-points): 12 s (bands at 95 k-points) and 21 s (bands at 4 k-points) on 4 vCPUs.", "Together these used 6.5 vCPU-minutes."]}}